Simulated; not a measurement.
{"formula": "CaInF5", "space_group": "C2/c", "property": "doping limits", "method": {"name": "r²SCAN supercells of the charged native defects, at one k-point, corrected for their size, and set against HSE06's band edges", "program": "VASP 6.6.1, with our DFT code for the band edges and the permittivity, and pydefect 0.10.1 for the correction", "known_error": "Where two crystals' limits differed by 0.75 eV or more, the one with the lower value had reached the higher measured carrier density in 26 of 26 p-type pairs, mostly against three oxides, and 36 of 47 n-type ones, and in wide gaps the limits can be too hopeful by 0.7 eV or more."}, "notes": ["The limits are from vacancies of Ca, In and F; interstitial Ca, In and F; the antisites F on Ca, F on In, Ca on F, In on F, In on Ca and Ca on In. Net charges are in brackets, with any spin. With its electrons paired, each is taken at its usual charges, or, if it has none, at growing charges of both signs, up to one that is too great for it, and beyond 4 only as far as its ions' full charges lead. Unpaired electrons are tried where one of those states has a level for them. A listed state needn't be the defect's stable one anywhere in the gap, and at a high charge may include carriers that the host traps beside it. The supercell has 70 atoms, and its images lie 10.4 Å apart. There, at one mean-value k-point, away from Γ, VASP relaxed 96 defect structures with PBEsol, and then, with r²SCAN, each defect's best at each charge that it held. A relaxation stops, often at its first step in the second functional, once it is predicted to gain under 4 meV more in the first or 8 meV in the second, and that gain is counted. One that runs out of steps may have up to 50 meV left. The size correction (after Kumagai and Oba) uses a static permittivity of 4.7 to 9.2 by axis.", "A limit is the Fermi level at which the first of these native defects costs nothing, and says nothing of whether a dopant dissolves or is shallow. The growth may be as rich in F as the element is at 0 K, and isn't limited by the hot gas.", "The remaining notes are on the crystal's structure and ground state.", "The gap of a halide in r²SCAN is typically 25 to 35% too narrow, by our tests."], "caution": "Some of these results are doubtful; see the notes after them.", "values": {"host_band_gap_eV": 7.37, "p_type_limit_above_valence_band_eV": 1.26, "n_type_limit_below_conduction_band_eV": 1.28, "growth_for_these_limits": "the best for each doping", "are_only_lower_bounds": true}, "structure": {"cell": {"a": 9.325, "b": 6.735, "c": 7.945, "beta": 115.2}, "sites": [["Ca", "4e", 0, 0.4613, 0.25], ["In", "4a", 0, 0, 0], ["F", "4e", 0, 0.1044, 0.25], ["F", "8f", 0.0122, 0.3052, 0.9661], ["F", "8f", 0.2397, 0.025, 0.6255]], "relaxed_in": "r²SCAN", "starting_structure": "a calculated one, made by putting other elements into a structure from the Materials Project or the Crystallography Open Database and relaxing it with the learned potential PET-OMat"}, "ground_state": {"method": "r²SCAN", "program": "our DFT code", "energy_above_hull_meV_per_atom": 32, "magnetic_order": "none"}, "notes_on_the_results": {"notes": ["Aligned by the mean electrostatic potential, HSE06's valence-band top lies 1.06 eV below r²SCAN's, and its conduction-band bottom 0.37 eV above r²SCAN's, whose gap is 5.95 eV with the supercell's settings. The chemical potentials are bounded by the crystal's competing phases, calculated in our DFT code with r²SCAN at 0 K. Any lower form of its own formula is ignored. These energies put the crystal 32 meV per atom above its competing phases of other formulas, so it is taken as level with them, which narrows the chemical potentials' range or fixes them.", "p-type limit: 1.26 eV, counted from the valence-band top into the gap. With the Fermi level there, In on Ca (+) costs nothing. This is with chemical potentials, counted from the elements at 0 K, of −12.73 eV for Ca, −11.22 eV for In and 0.00 eV for F, in equilibrium with F₂, solid CaF₂ from the Materials Project and solid InF₃ from the Materials Project.", "In that growth, with the Fermi level at the valence-band top, the formation energies, in the order in which the donors would pin it, are −1.26 eV for In on Ca (+), −1.06 eV for interstitial Ca (2+), −0.29 eV for the F vacancy (+), −0.86 eV for interstitial In (3+), −0.85 eV for Ca on F (3+), −0.17 eV for In on F (4+), 3.96 eV for In on F (3+, spin 1/2), 1.52 eV for F on In (+, spin 3/2), 3.52 eV for interstitial In (2+, spin 1/2), 4.01 eV for Ca on F (2+, spin 1/2), 6.42 eV for In on F (2+), 5.15 eV for interstitial Ca (+, spin 1/2), 7.50 eV for interstitial In (+), 7.68 eV for Ca on F (+) and 11.95 eV for In on F (+, spin 1/2). For a lower form of In on F (2+) and a lower form of In on F (4+) there is only a rough estimate from PBEsol, by which each would pin the Fermi level later. In on Ca (+) has 7 F at 2.06 to 2.30 Å, where Ca had 7 F at 2.20 to 2.53 Å.", "n-type limit: 1.28 eV, counted from the conduction-band bottom into the gap. With the Fermi level there, interstitial F (−) costs nothing. This is with chemical potentials, counted from the elements at 0 K, of −5.29 eV for Ca, −0.05 eV for In and −3.72 eV for F, in equilibrium with solid CaF₂ from the Materials Project, solid InF₃ from the Materials Project and solid InF₂ from Alexandria. The limit depends on how stable solid InF₂ really is, for which only a predicted structure was used.", "In that growth, with the Fermi level at the conduction-band bottom, the formation energies, in the order in which the acceptors would pin it, are −1.28 eV for interstitial F (−), −0.99 eV for the F vacancy (−), −0.83 eV for In on Ca (−), −0.44 eV for Ca on In (−), −0.84 eV for the Ca vacancy (2−), −1.08 eV for F on Ca (3−), 2.83 eV for F on Ca (2−, spin 1/2), 4.24 eV for the Ca vacancy (−, spin 1/2) and 7.41 eV for F on Ca (−). For the In vacancy (3−), a lower form of F on Ca (3−), F on In (2−), F on In (4−), Ca on F (−), Ca on F (3−), In on F (2−) and In on F (4−) there is only a rough estimate from PBEsol, by which each would pin the Fermi level later. Interstitial F (−) has 2 In at 2.20 Å, 1 Ca at 2.36 Å and 3 F at 2.41 to 2.49 Å.", "HSE06 often falls short in a gap this wide. DD-RSH-CAM, a hybrid whose exact exchange follows the crystal's screening in r²SCAN, puts the band edges 11.7 eV apart, by our DFT code and without spin–orbit coupling. With its edges in place of HSE06's, the same defects would give a p-type limit of 4.36 eV and an n-type limit of 2.53 eV. That can't be trusted across so large a difference, but the limits from HSE06 are probably too hopeful.", "Interstitial F (+), F on Ca (+) and F on In (2+) are left out, since each doesn't hold that charge here, and takes electrons from the valence band or from distant atoms. Whether a defect holds a charge was tested only in PBEsol or r²SCAN, so a state that is left out might be held with the Fermi level between r²SCAN's band edge and HSE06's. One of the runs for F on Ca (+) gave no usable energy, so a cheaper form may have been missed.", "A self-trapped hole in the perfect crystal, which isn't counted here, costs nothing with the Fermi level 1.83 eV above the valence-band top, so by this method it pins the Fermi level there first.", "Another form of this crystal is 1 meV per atom lower, so this one may be unstable to a distortion that this supercell can't hold."]}, "run_times": {"this_property": ["Our DFT code, r²SCAN single point (14 atoms, 48 k-points): 11 s on 4 vCPUs (Intel Xeon).", "Our DFT code, HSE06 single point with band energies (14 atoms, 30 k-points, bands at 2 k-points): 34 s on 16 vCPUs (AMD EPYC).", "Our DFT code, r²SCAN single point with band energies (14 atoms, 98 k-points, bands at 4 k-points): 17 s on 4 vCPUs (Intel Xeon).", "Our DFT code, r²SCAN DFPT Γ-point phonons, permittivity and Born charges with their ground state (14 atoms, 48 k-points, further k-points of its own for the field's response): 26 s on 16 vCPUs (AMD EPYC).", "pydefect, finite-size charge corrections, 120 runs: 2 to 3 s each on 4 vCPUs, summing to 4.1 min.", "Our DFT code, r²SCAN DFPT permittivity and Born charges with their ground state (14 atoms, 48 k-points, further k-points of its own for the field's response): 9 s on 16 vCPUs (AMD EPYC).", "Our DFT code, RPA@r²SCAN dielectric matrix at one q-point with its ground state (14 atoms, 3 k-points, 942 empty bands, 150 eV screening cutoff): 13 s on 16 vCPUs (Intel Xeon).", "Our DFT code, DD-RSH-CAM single point (14 atoms, 30 k-points): 66 s on 16 vCPUs (Intel Xeon).", "Our DFT code, DD-RSH-CAM's screened stand-in single point with band energies (14 atoms, 30 k-points, bands at 2 k-points): 1.9 min on 16 vCPUs (Intel Xeon).", "Its runs, timed or not, include those on the perfect crystal, and any on an element, but not those behind its hull of competing phases."]}}